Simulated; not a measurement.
{"material": "amorphous Ga₀.₆P₀.₄O₁.₉ on GaN", "family": "amorphous insulators on GaN and silicon carbide", "design": {"channel": "GaN", "host": "Ga", "guest": "P", "share": 0.4, "nitrogen": 0}, "what": "one periodic stack of amorphous Ga₀.₆P₀.₄O₁.₉ and GaN(0001), with two interfaces", "formula": "Ga145H18N120O89P17", "method": "Quenched from the melt with the learned potential PET-MAD, and partly relaxed in r²SCAN with the channel's inner planes held. The barriers use this stack's line-up, HSE06 edges for the channel, and dielectric-dependent PBE0 edges for the vibrating glass. The channel is two mirrored halves, whose backs are capped with hydrogen and face each other across a gap.", "check_against_measurements": {"summary": "Barriers for holes were compared with 18 photoemission values from three groups, mostly of simple oxides on GaN. A change of insulator within one group's values was 0.63 eV off, against 1.03 eV for predicting no change, but among the metal oxides alone it was hardly better than predicting no change. Barriers for electrons failed the same check (1.6 eV off, no better than no change), and oxynitrides, the interface's own dipole and the other properties are unchecked.", "properties": {"barrier for holes": {"bar": "missed, with an error in a change of 0.63 eV, where 0.5 was allowed and predicting no change gives 1.03", "least_change_taken_as_resolved": "0.65 eV"}}, "failed": {"barrier for electrons": "an error in a change of 1.63 eV, against a bar of 0.50 and 1.60 for predicting no change"}}, "known_limit": "Against 12 measured cases on GaN and SiC, ten of this method's conduction edges were within about 0.8 eV, as often high as low. MgO's was about 3 eV too low, and that of an oxide of Al and Ti 1.5 eV too high. So a change in the barrier for electrons between insulators was no better than predicting none.", "caveats": ["By our own rule, a cell is partly crystallised if its cations' strongest Bragg peak is over half a perfect crystal's. Glassy ones have 0.15 to 0.4 of it, and some lie between.", "The hybrid's gaps of these glasses can miss those of real films by about 2 eV either way. Silica's is 9.9 eV against a measured 8.9 (Afanas'ev and Stesmans, 2000), and MgO's barriers on GaN are 2.3 eV for holes and 0.1 for electrons, against a measured 1.2 and 2.8 (Supardan and colleagues, 2019)."], "against_photoemission": "This very pair wasn't compared. In the check's Ga₂O₃ on GaN, the insulator's conduction edge over the channel's valence edge is 0.38 eV below one group's measured value, and the barrier for holes is within 0.1 eV of one group's measured value. This design may miss by another amount.", "quench_ps": 13.8, "partly_crystallised": false, "strongest_bragg_peak_of_the_cations": 0.255, "barriers_ev": {"electrons": 2.142, "holes": 1.938}, "r2scan_gap_at_one_k_point_ev": 1.519, "largest_force_left_ev_angstrom": 0.037, "structure_from_learned_potential": {"lattice_angstrom": [[9.567, 5.524, 0.0], [-9.567, 5.524, 0.0], [0.0, 0.0, 49.188]], "sites_fractional": [["Ga", 0.9937, 0.4975, 0.572], ["Ga", 0.1727, 0.8308, 0.5704], ["Ga", 0.004, 0.0041, 0.5702], ["Ga", 0.1856, 0.3346, 0.5703], ["Ga", 0.3381, 0.6686, 0.5685], ["Ga", 0.3379, 0.1667, 0.5702], ["Ga", 0.4967, 0.4966, 0.5682], ["Ga", 0.6695, 0.8359, 0.5694], ["Ga", 0.5044, 0.9983, 0.5711], ["Ga", 0.6692, 0.3372, 0.5705], ["Ga", 0.8421, 0.6723, 0.5705], ["Ga", 0.847, 0.1765, 0.5733], ["N", 0.1648, 0.6613, 0.5583], ["N", 0.3386, 0.997, 0.5575], ["N", 0.1719, 0.1634, 0.5563], ["N", 0.3346, 0.505, 0.5552], ["N", 0.5039, 0.8353, 0.5559], ["N", 0.5047, 0.3304, 0.5557], ["N", 0.6706, 0.6673, 0.5586], ["N", 0.8368, 0.0067, 0.5585], ["N", 0.6748, 0.1689, 0.5604], ["N", 0.8342, 0.5031, 0.5572], ["N", 0.0088, 0.8385, 0.5572], ["N", 0.0085, 0.3384, 0.5587], ["Ga", 0.1657, 0.6653, 0.518], ["Ga", 0.334, 0.9996, 0.5179], ["Ga", 0.1676, 0.1661, 0.5173], ["Ga", 0.3326, 0.5001, 0.5166], ["Ga", 0.5003, 0.8339, 0.517], ["Ga", 0.5004, 0.3322, 0.5171], ["Ga", 0.6673, 0.6665, 0.5179], ["Ga", 0.8341, 0.002, 0.5181], ["Ga", 0.6681, 0.1669, 0.5188], ["Ga", 0.8335, 0.5003, 0.5177], ["Ga", 0.0017, 0.8344, 0.5176], ["Ga", 0.0011, 0.3343, 0.5187], ["N", 0.0, 0.5, 0.5046], ["N", 0.1667, 0.8333, 0.5046], ["N", 0.0, 0.0, 0.5046], ["N", 0.1667, 0.3333, 0.5046], ["N", 0.3333, 0.6667, 0.5046], ["N", 0.3333, 0.1667, 0.5046], ["N", 0.5, 0.5, 0.5046], ["N", 0.6667, 0.8333, 0.5046], ["N", 0.5, 0.0, 0.5046], ["N", 0.6667, 0.3333, 0.5046], ["N", 0.8333, 0.6667, 0.5046], ["N", 0.8333, 0.1667, 0.5046], ["Ga", 0.0, 0.5, 0.4648], ["Ga", 0.1667, 0.8333, 0.4648], ["Ga", 0.0, 0.0, 0.4648], ["Ga", 0.1667, 0.3333, 0.4648], ["Ga", 0.3333, 0.6667, 0.4648], ["Ga", 0.3333, 0.1667, 0.4648], ["Ga", 0.5, 0.5, 0.4648], ["Ga", 0.6667, 0.8333, 0.4648], ["Ga", 0.5, 0.0, 0.4648], ["Ga", 0.6667, 0.3333, 0.4648], ["Ga", 0.8333, 0.6667, 0.4648], ["Ga", 0.8333, 0.1667, 0.4648], ["N", 0.1667, 0.6667, 0.4518], ["N", 0.3333, 1.0, 0.4518], ["N", 0.1667, 0.1667, 0.4518], ["N", 0.3333, 0.5, 0.4518], ["N", 0.5, 0.8333, 0.4518], ["N", 0.5, 0.3333, 0.4518], ["N", 0.6667, 0.6667, 0.4518], ["N", 0.8333, 1.0, 0.4518], ["N", 0.6667, 0.1667, 0.4518], ["N", 0.8333, 0.5, 0.4518], ["N", 0.0, 0.8333, 0.4518], ["N", 1.0, 0.3333, 0.4518], ["Ga", 0.1667, 0.6667, 0.412], ["Ga", 0.3333, 1.0, 0.412], ["Ga", 0.1667, 0.1667, 0.412], ["Ga", 0.3333, 0.5, 0.412], ["Ga", 0.5, 0.8333, 0.412], ["Ga", 0.5, 0.3333, 0.412], ["Ga", 0.6667, 0.6667, 0.412], ["Ga", 0.8333, 1.0, 0.412], ["Ga", 0.6667, 0.1667, 0.412], ["Ga", 0.8333, 0.5, 0.412], ["Ga", 0.0, 0.8333, 0.412], ["Ga", 1.0, 0.3333, 0.412], ["N", 0.0, 0.5, 0.399], ["N", 0.1667, 0.8333, 0.399], ["N", 0.0, 0.0, 0.399], ["N", 0.1667, 0.3333, 0.399], ["N", 0.3333, 0.6667, 0.399], ["N", 0.3333, 0.1667, 0.399], ["N", 0.5, 0.5, 0.399], ["N", 0.6667, 0.8333, 0.399], ["N", 0.5, 0.0, 0.399], ["N", 0.6667, 0.3333, 0.399], ["N", 0.8333, 0.6667, 0.399], ["N", 0.8333, 0.1667, 0.399], ["Ga", 0.0, 0.5, 0.3592], ["Ga", 0.1667, 0.8333, 0.3592], ["Ga", 0.0, 0.0, 0.3592], ["Ga", 0.1667, 0.3333, 0.3592], ["Ga", 0.3333, 0.6667, 0.3592], ["Ga", 0.3333, 0.1667, 0.3592], ["Ga", 0.5, 0.5, 0.3592], ["Ga", 0.6667, 0.8333, 0.3592], ["Ga", 0.5, 0.0, 0.3592], ["Ga", 0.6667, 0.3333, 0.3592], ["Ga", 0.8333, 0.6667, 0.3592], ["Ga", 0.8333, 0.1667, 0.3592], ["N", 0.1667, 0.6667, 0.3462], ["N", 0.3333, 1.0, 0.3462], ["N", 0.1667, 0.1667, 0.3462], ["N", 0.3333, 0.5, 0.3462], ["N", 0.5, 0.8333, 0.3462], ["N", 0.5, 0.3333, 0.3462], ["N", 0.6667, 0.6667, 0.3462], ["N", 0.8333, 1.0, 0.3462], ["N", 0.6667, 0.1667, 0.3462], ["N", 0.8333, 0.5, 0.3462], ["N", 0.0, 0.8333, 0.3462], ["N", 1.0, 0.3333, 0.3462], ["H", 0.3333, 1.0, 0.3255], ["H", 0.1667, 0.1667, 0.3255], ["H", 0.3333, 0.5, 0.3255], ["H", 0.5, 0.8333, 0.3255], ["H", 0.6667, 0.6667, 0.3255], ["H", 0.6667, 0.1667, 0.3255], ["H", 0.8333, 0.5, 0.3255], ["H", 0.0, 0.8333, 0.3255], ["H", 1.0, 0.3333, 0.3255], ["Ga", 0.9955, 0.4958, 0.0013], ["Ga", 0.1728, 0.8377, 0.0015], ["Ga", 0.0004, 0.9976, 0.0037], ["Ga", 0.1716, 0.3351, 0.9964], ["Ga", 0.3233, 0.6642, 0.9987], ["Ga", 0.3345, 0.1661, 0.9981], ["Ga", 0.502, 0.4995, 0.001], ["Ga", 0.6669, 0.8342, 0.9998], ["Ga", 0.5047, 0.0027, 0.9997], ["Ga", 0.6671, 0.3321, 0.0021], ["Ga", 0.8361, 0.6684, 0.0005], ["Ga", 0.8375, 0.1655, 0.0012], ["N", 0.1612, 0.6648, 0.0135], ["N", 0.3393, 0.0046, 0.0132], ["N", 0.169, 0.1702, 0.0126], ["N", 0.3331, 0.5022, 0.0113], ["N", 0.4953, 0.8277, 0.0116], ["N", 0.499, 0.3311, 0.013], ["N", 0.6684, 0.6683, 0.0129], ["N", 0.8304, 0.9944, 0.0147], ["N", 0.6719, 0.1682, 0.014], ["N", 0.8324, 0.5012, 0.0138], ["N", 0.0035, 0.8307, 0.014], ["N", 0.0084, 0.3367, 0.0128], ["Ga", 0.1661, 0.6663, 0.053], ["Ga", 0.3348, 0.0017, 0.0527], ["Ga", 0.1682, 0.1688, 0.0524], ["Ga", 0.3323, 0.5, 0.0519], ["Ga", 0.4992, 0.8322, 0.0521], ["Ga", 0.4993, 0.3324, 0.0527], ["Ga", 0.6671, 0.6674, 0.0527], ["Ga", 0.8323, 0.999, 0.0535], ["Ga", 0.6675, 0.1666, 0.0531], ["Ga", 0.8334, 0.5004, 0.0532], ["Ga", 0.0005, 0.8323, 0.0534], ["Ga", 0.0022, 0.3337, 0.0524], ["N", 0.0, 0.5, 0.0658], ["N", 0.1667, 0.8333, 0.0658], ["N", 0.0, 0.0, 0.0658], ["N", 0.1667, 0.3333, 0.0658], ["N", 0.3333, 0.6667, 0.0658], ["N", 0.3333, 0.1667, 0.0658], ["N", 0.5, 0.5, 0.0658], ["N", 0.6667, 0.8333, 0.0658], ["N", 0.5, 0.0, 0.0658], ["N", 0.6667, 0.3333, 0.0658], ["N", 0.8333, 0.6667, 0.0658], ["N", 0.8333, 0.1667, 0.0658], ["Ga", 0.0, 0.5, 0.1056], ["Ga", 0.1667, 0.8333, 0.1056], ["Ga", 0.0, 0.0, 0.1056], ["Ga", 0.1667, 0.3333, 0.1056], ["Ga", 0.3333, 0.6667, 0.1056], ["Ga", 0.3333, 0.1667, 0.1056], ["Ga", 0.5, 0.5, 0.1056], ["Ga", 0.6667, 0.8333, 0.1056], ["Ga", 0.5, 0.0, 0.1056], ["Ga", 0.6667, 0.3333, 0.1056], ["Ga", 0.8333, 0.6667, 0.1056], ["Ga", 0.8333, 0.1667, 0.1056], ["N", 0.1667, 0.6667, 0.1186], ["N", 0.3333, 1.0, 0.1186], ["N", 0.1667, 0.1667, 0.1186], ["N", 0.3333, 0.5, 0.1186], ["N", 0.5, 0.8333, 0.1186], ["N", 0.5, 0.3333, 0.1186], ["N", 0.6667, 0.6667, 0.1186], ["N", 0.8333, 1.0, 0.1186], ["N", 0.6667, 0.1667, 0.1186], ["N", 0.8333, 0.5, 0.1186], ["N", 0.0, 0.8333, 0.1186], ["N", 1.0, 0.3333, 0.1186], ["Ga", 0.1667, 0.6667, 0.1584], ["Ga", 0.3333, 1.0, 0.1584], ["Ga", 0.1667, 0.1667, 0.1584], ["Ga", 0.3333, 0.5, 0.1584], ["Ga", 0.5, 0.8333, 0.1584], ["Ga", 0.5, 0.3333, 0.1584], ["Ga", 0.6667, 0.6667, 0.1584], ["Ga", 0.8333, 1.0, 0.1584], ["Ga", 0.6667, 0.1667, 0.1584], ["Ga", 0.8333, 0.5, 0.1584], ["Ga", 0.0, 0.8333, 0.1584], ["Ga", 1.0, 0.3333, 0.1584], ["N", 0.0, 0.5, 0.1714], ["N", 0.1667, 0.8333, 0.1714], ["N", 0.0, 0.0, 0.1714], ["N", 0.1667, 0.3333, 0.1714], ["N", 0.3333, 0.6667, 0.1714], ["N", 0.3333, 0.1667, 0.1714], ["N", 0.5, 0.5, 0.1714], ["N", 0.6667, 0.8333, 0.1714], ["N", 0.5, 0.0, 0.1714], ["N", 0.6667, 0.3333, 0.1714], ["N", 0.8333, 0.6667, 0.1714], ["N", 0.8333, 0.1667, 0.1714], ["Ga", 0.0, 0.5, 0.2112], ["Ga", 0.1667, 0.8333, 0.2112], ["Ga", 0.0, 0.0, 0.2112], ["Ga", 0.1667, 0.3333, 0.2112], ["Ga", 0.3333, 0.6667, 0.2112], ["Ga", 0.3333, 0.1667, 0.2112], ["Ga", 0.5, 0.5, 0.2112], ["Ga", 0.6667, 0.8333, 0.2112], ["Ga", 0.5, 0.0, 0.2112], ["Ga", 0.6667, 0.3333, 0.2112], ["Ga", 0.8333, 0.6667, 0.2112], ["Ga", 0.8333, 0.1667, 0.2112], ["N", 0.1667, 0.6667, 0.2242], ["N", 0.3333, 1.0, 0.2242], ["N", 0.1667, 0.1667, 0.2242], ["N", 0.3333, 0.5, 0.2242], ["N", 0.5, 0.8333, 0.2242], ["N", 0.5, 0.3333, 0.2242], ["N", 0.6667, 0.6667, 0.2242], ["N", 0.8333, 1.0, 0.2242], ["N", 0.6667, 0.1667, 0.2242], ["N", 0.8333, 0.5, 0.2242], ["N", 0.0, 0.8333, 0.2242], ["N", 1.0, 0.3333, 0.2242], ["H", 0.3333, 1.0, 0.245], ["H", 0.1667, 0.1667, 0.245], ["H", 0.3333, 0.5, 0.245], ["H", 0.5, 0.8333, 0.245], ["H", 0.6667, 0.6667, 0.245], ["H", 0.6667, 0.1667, 0.245], ["H", 0.8333, 0.5, 0.245], ["H", 0.0, 0.8333, 0.245], ["H", 1.0, 0.3333, 0.245], ["O", 0.2519, 0.6528, 0.8037], ["O", 0.1128, 0.1043, 0.8229], ["O", 0.3714, 0.3557, 0.8306], ["P", 0.3006, 0.6046, 0.7785], ["P", 0.2233, 0.7464, 0.9451], ["Ga", 0.5647, 0.4852, 0.8271], ["Ga", 0.1534, 0.5364, 0.8324], ["O", 0.6632, 0.2519, 0.8915], ["O", 0.9506, 0.6119, 0.7769], ["O", 0.6264, 0.638, 0.6743], ["P", 0.7561, 0.1913, 0.9036], ["Ga", 0.056, 0.2008, 0.8932], ["O", 0.9392, 0.2499, 0.7871], ["Ga", 0.5891, 0.2337, 0.7987], ["O", 0.6584, 0.3573, 0.6078], ["O", 0.0836, 0.2768, 0.6515], ["O", 0.2023, 0.1976, 0.7763], ["P", 0.0491, 0.521, 0.6806], ["Ga", 0.7057, 0.8112, 0.83], ["O", 0.3956, 0.0422, 0.656], ["O", 0.5045, 0.9532, 0.8522], ["O", 0.6625, 0.0353, 0.9092], ["O", 0.7847, 0.5508, 0.656], ["O", 0.8174, 0.4814, 0.9236], ["O", 0.8269, 0.6732, 0.9627], ["P", 0.3234, 0.1881, 0.765], ["O", 0.7002, 0.8416, 0.9605], ["O", 0.2515, 0.324, 0.8964], ["O", 0.5061, 0.5965, 0.9188], ["O", 0.3896, 0.399, 0.5971], ["O", 0.1468, 0.4644, 0.6167], ["O", 0.4372, 0.086, 0.915], ["Ga", 0.3936, 0.7586, 0.7349], ["O", 0.2231, 0.2693, 0.6902], ["Ga", 0.2114, 0.2954, 0.808], ["Ga", 0.3259, 0.192, 0.7049], ["O", 0.2216, 0.3371, 0.9576], ["O", 0.6064, 0.7695, 0.8655], ["O", 0.6722, 0.4076, 0.8172], ["O", 0.9292, 0.4158, 0.6632], ["O", 0.269, 0.632, 0.8609], ["O", 0.4921, 0.2054, 0.695], ["Ga", 0.3691, 0.3379, 0.868], ["Ga", 0.8654, 0.007, 0.9509], ["O", 0.76, 0.1263, 0.7489], ["Ga", 0.1315, 0.6293, 0.6243], ["O", 0.32, 0.1619, 0.9608], ["O", 0.4386, 0.6971, 0.7065], ["O", 0.3451, 0.8121, 0.9246], ["Ga", 0.3945, 0.4143, 0.9352], ["P", 0.5041, 0.2228, 0.8999], ["Ga", 0.6216, 0.642, 0.8888], ["O", 0.1179, 0.3536, 0.8322], ["O", 0.3708, 0.6944, 0.6064], ["O", 0.0822, 0.9081, 0.6402], ["O", 0.3482, 0.1385, 0.6067], ["O", 0.8019, 0.2595, 0.9324], ["O", 0.2884, 0.4646, 0.7842], ["O", 0.5003, 0.8058, 0.6488], ["O", 0.6138, 0.5691, 0.6251], ["P", 0.0553, 0.3068, 0.6209], ["P", 0.5948, 0.0219, 0.8262], ["O", 0.5564, 0.4924, 0.8663], ["O", 0.9463, 0.4594, 0.9639], ["Ga", 0.5003, 0.9814, 0.9321], ["O", 0.9541, 0.5174, 0.6093], ["O", 0.9461, 0.964, 0.6069], ["O", 0.2245, 0.8557, 0.9648], ["P", 0.9889, 0.0378, 0.8417], ["O", 0.3313, 0.4878, 0.6608], ["Ga", 0.9163, 0.262, 0.824], ["O", 0.2051, 0.811, 0.6084], ["P", 0.8507, 0.258, 0.7629], ["P", 0.8127, 0.391, 0.9473], ["Ga", 0.8531, 0.4846, 0.8011], ["O", 0.8982, 0.2391, 0.6137], ["O", 0.2442, 0.6391, 0.962], ["O", 0.8908, 0.0978, 0.8396], ["O", 0.023, 0.5764, 0.7062], ["O", 0.5236, 0.5106, 0.9639], ["O", 0.5097, 0.3418, 0.9165], ["P", 0.2373, 0.9236, 0.7346], ["P", 0.7063, 0.6282, 0.6499], ["O", 0.6808, 0.3371, 0.9642], ["P", 0.5052, 0.8236, 0.618], ["O", 0.0082, 0.9812, 0.9666], ["O", 0.9454, 0.3861, 0.7456], ["O", 0.956, 0.4548, 0.8283], ["O", 0.7136, 0.1729, 0.8319], ["Ga", 0.4749, 0.667, 0.6735], ["O", 0.0418, 0.0608, 0.8716], ["O", 0.0117, 0.1012, 0.9246], ["O", 0.6263, 0.6507, 0.8124], ["O", 0.7556, 0.312, 0.7796], ["O", 0.1093, 0.7881, 0.7405], ["O", 0.7804, 0.7121, 0.9126], ["O", 0.446, 0.7198, 0.7686], ["O", 0.3672, 0.9084, 0.7303], ["O", 0.3732, 0.2683, 0.7383], ["Ga", 0.7961, 0.4068, 0.6366], ["O", 0.5628, 0.0151, 0.9653], ["O", 0.9074, 0.7212, 0.6065], ["O", 0.2147, 0.608, 0.7526], ["O", 0.1152, 0.2376, 0.6032], ["O", 0.1537, 0.6417, 0.6616], ["O", 0.6375, 0.8293, 0.6066], ["O", 0.8923, 0.8784, 0.837], ["Ga", 0.9098, 0.6709, 0.9302], ["O", 0.2773, 0.0279, 0.7604], ["P", 0.5069, 0.1942, 0.6642], ["Ga", 0.662, 0.6688, 0.9456], ["Ga", 0.2705, 0.9816, 0.6279], ["O", 0.4593, 0.2969, 0.6535], ["O", 0.8893, 0.2297, 0.8881], ["Ga", 0.4411, 0.7691, 0.8592], ["P", 0.201, 0.3709, 0.6735], ["O", 0.5057, 0.9588, 0.609], ["O", 0.5038, 0.0449, 0.8053], ["O", 0.8231, 0.7928, 0.6457], ["O", 0.4305, 0.2079, 0.8729], ["O", 0.1275, 0.4351, 0.6908], ["O", 0.8947, 0.1623, 0.9674], ["O", 0.4452, 0.2493, 0.7848], ["Ga", 0.1542, 0.1426, 0.9506], ["Ga", 0.0298, 0.5842, 0.7468], ["O", 0.6542, 0.2373, 0.6551], ["P", 0.946, 0.8495, 0.6242], ["Ga", 0.4937, 0.3586, 0.6189], ["O", 0.6395, 0.9209, 0.8152], ["O", 0.0868, 0.6916, 0.9283], ["O", 0.2147, 0.0028, 0.7112]]}, "structure_after_r2scan": {"lattice_angstrom": [[9.567, 5.524, 0.0], [-9.567, 5.524, 0.0], [0.0, 0.0, 49.188]], "sites_fractional": [["Ga", 0.9898, 0.4948, 0.5719], ["Ga", 0.1696, 0.8295, 0.5705], ["Ga", 1.0, 0.0031, 0.5703], ["Ga", 0.1864, 0.3342, 0.571], ["Ga", 0.3341, 0.6672, 0.5682], ["Ga", 0.3339, 0.1637, 0.57], ["Ga", 0.4933, 0.4956, 0.568], ["Ga", 0.6657, 0.8342, 0.5698], ["Ga", 0.5016, 0.9974, 0.571], ["Ga", 0.6652, 0.3372, 0.5708], ["Ga", 0.839, 0.6705, 0.5707], ["Ga", 0.8432, 0.1747, 0.5729], ["N", 0.1613, 0.6601, 0.5582], ["N", 0.3359, 0.9951, 0.5574], ["N", 0.1686, 0.1619, 0.5563], ["N", 0.3323, 0.505, 0.5549], ["N", 0.501, 0.8342, 0.5558], ["N", 0.5006, 0.329, 0.5557], ["N", 0.6678, 0.6661, 0.5588], ["N", 0.8327, 0.0043, 0.5582], ["N", 0.6714, 0.1689, 0.5603], ["N", 0.831, 0.5018, 0.5571], ["N", 0.0056, 0.8372, 0.5575], ["N", 0.0063, 0.337, 0.5585], ["Ga", 0.1651, 0.6651, 0.518], ["Ga", 0.3337, 0.9994, 0.5179], ["Ga", 0.1671, 0.1661, 0.5174], ["Ga", 0.3321, 0.5, 0.5164], ["Ga", 0.5, 0.8338, 0.517], ["Ga", 0.5001, 0.332, 0.5171], ["Ga", 0.6671, 0.6665, 0.518], ["Ga", 0.8335, 0.0017, 0.5181], ["Ga", 0.6677, 0.167, 0.5188], ["Ga", 0.8331, 0.5002, 0.5177], ["Ga", 0.0015, 0.8344, 0.5178], ["Ga", 0.0012, 0.3342, 0.5187], ["N", 0.0, 0.5, 0.5046], ["N", 0.1667, 0.8333, 0.5046], ["N", 0.0, 0.0, 0.5046], ["N", 0.1667, 0.3333, 0.5046], ["N", 0.3333, 0.6667, 0.5046], ["N", 0.3333, 0.1667, 0.5046], ["N", 0.5, 0.5, 0.5046], ["N", 0.6667, 0.8333, 0.5046], ["N", 0.5, 0.0, 0.5046], ["N", 0.6667, 0.3333, 0.5046], ["N", 0.8333, 0.6667, 0.5046], ["N", 0.8333, 0.1667, 0.5046], ["Ga", 0.0, 0.5, 0.4648], ["Ga", 0.1667, 0.8333, 0.4648], ["Ga", 0.0, 0.0, 0.4648], ["Ga", 0.1667, 0.3333, 0.4648], ["Ga", 0.3333, 0.6667, 0.4648], ["Ga", 0.3333, 0.1667, 0.4648], ["Ga", 0.5, 0.5, 0.4648], ["Ga", 0.6667, 0.8333, 0.4648], ["Ga", 0.5, 0.0, 0.4648], ["Ga", 0.6667, 0.3333, 0.4648], ["Ga", 0.8333, 0.6667, 0.4648], ["Ga", 0.8333, 0.1667, 0.4648], ["N", 0.1667, 0.6667, 0.4518], ["N", 0.3333, 1.0, 0.4518], ["N", 0.1667, 0.1667, 0.4518], ["N", 0.3333, 0.5, 0.4518], ["N", 0.5, 0.8333, 0.4518], ["N", 0.5, 0.3333, 0.4518], ["N", 0.6667, 0.6667, 0.4518], ["N", 0.8333, 1.0, 0.4518], ["N", 0.6667, 0.1667, 0.4518], ["N", 0.8333, 0.5, 0.4518], ["N", 0.0, 0.8333, 0.4518], ["N", 1.0, 0.3333, 0.4518], ["Ga", 0.1667, 0.6667, 0.412], ["Ga", 0.3333, 1.0, 0.412], ["Ga", 0.1667, 0.1667, 0.412], ["Ga", 0.3333, 0.5, 0.412], ["Ga", 0.5, 0.8333, 0.412], ["Ga", 0.5, 0.3333, 0.412], ["Ga", 0.6667, 0.6667, 0.412], ["Ga", 0.8333, 1.0, 0.412], ["Ga", 0.6667, 0.1667, 0.412], ["Ga", 0.8333, 0.5, 0.412], ["Ga", 0.0, 0.8333, 0.412], ["Ga", 1.0, 0.3333, 0.412], ["N", 0.0, 0.5, 0.399], ["N", 0.1667, 0.8333, 0.399], ["N", 0.0, 0.0, 0.399], ["N", 0.1667, 0.3333, 0.399], ["N", 0.3333, 0.6667, 0.399], ["N", 0.3333, 0.1667, 0.399], ["N", 0.5, 0.5, 0.399], ["N", 0.6667, 0.8333, 0.399], ["N", 0.5, 0.0, 0.399], ["N", 0.6667, 0.3333, 0.399], ["N", 0.8333, 0.6667, 0.399], ["N", 0.8333, 0.1667, 0.399], ["Ga", 0.0, 0.5, 0.3592], ["Ga", 0.1667, 0.8333, 0.3592], ["Ga", 0.0, 0.0, 0.3592], ["Ga", 0.1667, 0.3333, 0.3592], ["Ga", 0.3333, 0.6667, 0.3592], ["Ga", 0.3333, 0.1667, 0.3592], ["Ga", 0.5, 0.5, 0.3592], ["Ga", 0.6667, 0.8333, 0.3592], ["Ga", 0.5, 0.0, 0.3592], ["Ga", 0.6667, 0.3333, 0.3592], ["Ga", 0.8333, 0.6667, 0.3592], ["Ga", 0.8333, 0.1667, 0.3592], ["N", 0.1667, 0.6667, 0.3462], ["N", 0.3333, 1.0, 0.3462], ["N", 0.1667, 0.1667, 0.3462], ["N", 0.3333, 0.5, 0.3462], ["N", 0.5, 0.8333, 0.3462], ["N", 0.5, 0.3333, 0.3462], ["N", 0.6667, 0.6667, 0.3462], ["N", 0.8333, 1.0, 0.3462], ["N", 0.6667, 0.1667, 0.3462], ["N", 0.8333, 0.5, 0.3462], ["N", 0.0, 0.8333, 0.3462], ["N", 1.0, 0.3333, 0.3462], ["H", 0.3333, 1.0, 0.3255], ["H", 0.1667, 0.1667, 0.3255], ["H", 0.3333, 0.5, 0.3255], ["H", 0.5, 0.8333, 0.3255], ["H", 0.6667, 0.6667, 0.3255], ["H", 0.6667, 0.1667, 0.3255], ["H", 0.8333, 0.5, 0.3255], ["H", 0.0, 0.8333, 0.3255], ["H", 1.0, 0.3333, 0.3255], ["Ga", 0.9934, 0.4952, 0.0013], ["Ga", 0.1715, 0.8373, 0.0015], ["Ga", 0.9991, 0.9972, 0.0036], ["Ga", 0.1697, 0.3346, 0.9965], ["Ga", 0.3217, 0.6641, 0.9983], ["Ga", 0.3323, 0.165, 0.9981], ["Ga", 0.4996, 0.499, 0.0005], ["Ga", 0.6655, 0.8342, 0.9996], ["Ga", 0.5031, 0.0024, 0.9995], ["Ga", 0.6652, 0.3329, 0.0025], ["Ga", 0.8343, 0.6681, 0.0002], ["Ga", 0.8367, 0.1657, 0.0008], ["N", 0.16, 0.6643, 0.0133], ["N", 0.3379, 0.0037, 0.0133], ["N", 0.1674, 0.1698, 0.0127], ["N", 0.3313, 0.5022, 0.0112], ["N", 0.4942, 0.8275, 0.0115], ["N", 0.4968, 0.3312, 0.013], ["N", 0.6667, 0.6678, 0.0128], ["N", 0.8294, 0.9946, 0.0145], ["N", 0.6709, 0.1685, 0.0137], ["N", 0.8314, 0.5018, 0.014], ["N", 0.0023, 0.8304, 0.0139], ["N", 0.0065, 0.3361, 0.0127], ["Ga", 0.1659, 0.6662, 0.0529], ["Ga", 0.3347, 0.0016, 0.0527], ["Ga", 0.1679, 0.1687, 0.0524], ["Ga", 0.332, 0.5001, 0.0518], ["Ga", 0.499, 0.8321, 0.052], ["Ga", 0.4988, 0.3325, 0.0527], ["Ga", 0.6669, 0.6673, 0.0525], ["Ga", 0.8321, 0.9991, 0.0534], ["Ga", 0.6674, 0.1666, 0.053], ["Ga", 0.8334, 0.5008, 0.0533], ["Ga", 0.0002, 0.8321, 0.0533], ["Ga", 0.0019, 0.3336, 0.0524], ["N", 0.0, 0.5, 0.0658], ["N", 0.1667, 0.8333, 0.0658], ["N", 0.0, 0.0, 0.0658], ["N", 0.1667, 0.3333, 0.0658], ["N", 0.3333, 0.6667, 0.0658], ["N", 0.3333, 0.1667, 0.0658], ["N", 0.5, 0.5, 0.0658], ["N", 0.6667, 0.8333, 0.0658], ["N", 0.5, 0.0, 0.0658], ["N", 0.6667, 0.3333, 0.0658], ["N", 0.8333, 0.6667, 0.0658], ["N", 0.8333, 0.1667, 0.0658], ["Ga", 0.0, 0.5, 0.1056], ["Ga", 0.1667, 0.8333, 0.1056], ["Ga", 0.0, 0.0, 0.1056], ["Ga", 0.1667, 0.3333, 0.1056], ["Ga", 0.3333, 0.6667, 0.1056], ["Ga", 0.3333, 0.1667, 0.1056], ["Ga", 0.5, 0.5, 0.1056], ["Ga", 0.6667, 0.8333, 0.1056], ["Ga", 0.5, 0.0, 0.1056], ["Ga", 0.6667, 0.3333, 0.1056], ["Ga", 0.8333, 0.6667, 0.1056], ["Ga", 0.8333, 0.1667, 0.1056], ["N", 0.1667, 0.6667, 0.1186], ["N", 0.3333, 1.0, 0.1186], ["N", 0.1667, 0.1667, 0.1186], ["N", 0.3333, 0.5, 0.1186], ["N", 0.5, 0.8333, 0.1186], ["N", 0.5, 0.3333, 0.1186], ["N", 0.6667, 0.6667, 0.1186], ["N", 0.8333, 1.0, 0.1186], ["N", 0.6667, 0.1667, 0.1186], ["N", 0.8333, 0.5, 0.1186], ["N", 0.0, 0.8333, 0.1186], ["N", 1.0, 0.3333, 0.1186], ["Ga", 0.1667, 0.6667, 0.1584], ["Ga", 0.3333, 1.0, 0.1584], ["Ga", 0.1667, 0.1667, 0.1584], ["Ga", 0.3333, 0.5, 0.1584], ["Ga", 0.5, 0.8333, 0.1584], ["Ga", 0.5, 0.3333, 0.1584], ["Ga", 0.6667, 0.6667, 0.1584], ["Ga", 0.8333, 1.0, 0.1584], ["Ga", 0.6667, 0.1667, 0.1584], ["Ga", 0.8333, 0.5, 0.1584], ["Ga", 0.0, 0.8333, 0.1584], ["Ga", 1.0, 0.3333, 0.1584], ["N", 0.0, 0.5, 0.1714], ["N", 0.1667, 0.8333, 0.1714], ["N", 0.0, 0.0, 0.1714], ["N", 0.1667, 0.3333, 0.1714], ["N", 0.3333, 0.6667, 0.1714], ["N", 0.3333, 0.1667, 0.1714], ["N", 0.5, 0.5, 0.1714], ["N", 0.6667, 0.8333, 0.1714], ["N", 0.5, 0.0, 0.1714], ["N", 0.6667, 0.3333, 0.1714], ["N", 0.8333, 0.6667, 0.1714], ["N", 0.8333, 0.1667, 0.1714], ["Ga", 0.0, 0.5, 0.2112], ["Ga", 0.1667, 0.8333, 0.2112], ["Ga", 0.0, 0.0, 0.2112], ["Ga", 0.1667, 0.3333, 0.2112], ["Ga", 0.3333, 0.6667, 0.2112], ["Ga", 0.3333, 0.1667, 0.2112], ["Ga", 0.5, 0.5, 0.2112], ["Ga", 0.6667, 0.8333, 0.2112], ["Ga", 0.5, 0.0, 0.2112], ["Ga", 0.6667, 0.3333, 0.2112], ["Ga", 0.8333, 0.6667, 0.2112], ["Ga", 0.8333, 0.1667, 0.2112], ["N", 0.1667, 0.6667, 0.2242], ["N", 0.3333, 1.0, 0.2242], ["N", 0.1667, 0.1667, 0.2242], ["N", 0.3333, 0.5, 0.2242], ["N", 0.5, 0.8333, 0.2242], ["N", 0.5, 0.3333, 0.2242], ["N", 0.6667, 0.6667, 0.2242], ["N", 0.8333, 1.0, 0.2242], ["N", 0.6667, 0.1667, 0.2242], ["N", 0.8333, 0.5, 0.2242], ["N", 0.0, 0.8333, 0.2242], ["N", 1.0, 0.3333, 0.2242], ["H", 0.3333, 1.0, 0.245], ["H", 0.1667, 0.1667, 0.245], ["H", 0.3333, 0.5, 0.245], ["H", 0.5, 0.8333, 0.245], ["H", 0.6667, 0.6667, 0.245], ["H", 0.6667, 0.1667, 0.245], ["H", 0.8333, 0.5, 0.245], ["H", 0.0, 0.8333, 0.245], ["H", 1.0, 0.3333, 0.245], ["O", 0.2262, 0.6635, 0.8032], ["O", 0.0877, 0.1122, 0.8196], ["O", 0.356, 0.3621, 0.831], ["P", 0.2812, 0.6164, 0.7789], ["P", 0.2195, 0.7476, 0.9447], ["Ga", 0.5491, 0.4964, 0.8272], ["Ga", 0.1377, 0.5483, 0.8325], ["O", 0.659, 0.2565, 0.8917], ["O", 0.9257, 0.6099, 0.7757], ["O", 0.612, 0.6428, 0.6755], ["P", 0.7498, 0.1954, 0.9045], ["Ga", 0.054, 0.2126, 0.8947], ["O", 0.9253, 0.2564, 0.7889], ["Ga", 0.5672, 0.238, 0.7984], ["O", 0.6496, 0.365, 0.6077], ["O", 0.069, 0.2746, 0.6509], ["O", 0.1888, 0.2181, 0.7748], ["P", 0.0335, 0.5155, 0.6803], ["Ga", 0.6974, 0.826, 0.8321], ["O", 0.3826, 0.0376, 0.6557], ["O", 0.4943, 0.9667, 0.8558], ["O", 0.6586, 0.0383, 0.9089], ["O", 0.7673, 0.5498, 0.6572], ["O", 0.8164, 0.4833, 0.9234], ["O", 0.8225, 0.6723, 0.9624], ["P", 0.2987, 0.1899, 0.7637], ["O", 0.6986, 0.8425, 0.9605], ["O", 0.2522, 0.3364, 0.8984], ["O", 0.5011, 0.604, 0.9189], ["O", 0.3804, 0.3978, 0.5966], ["O", 0.1361, 0.4582, 0.6151], ["O", 0.4328, 0.0913, 0.9149], ["Ga", 0.3699, 0.7625, 0.7346], ["O", 0.2058, 0.2636, 0.6893], ["Ga", 0.1962, 0.3077, 0.8077], ["Ga", 0.31, 0.1877, 0.7036], ["O", 0.2176, 0.3343, 0.9576], ["O", 0.5951, 0.7783, 0.8671], ["O", 0.6499, 0.4138, 0.8158], ["O", 0.9121, 0.4123, 0.6629], ["O", 0.2592, 0.6434, 0.8603], ["O", 0.4773, 0.2001, 0.6948], ["Ga", 0.361, 0.3422, 0.8684], ["Ga", 0.8636, 0.0067, 0.9505], ["O", 0.7423, 0.1213, 0.7519], ["Ga", 0.1231, 0.6244, 0.6239], ["O", 0.3146, 0.1551, 0.9612], ["O", 0.4047, 0.6938, 0.7058], ["O", 0.3397, 0.8154, 0.9238], ["Ga", 0.3854, 0.4209, 0.9339], ["P", 0.4998, 0.2288, 0.8999], ["Ga", 0.6145, 0.6491, 0.8888], ["O", 0.1052, 0.3665, 0.8327], ["O", 0.3588, 0.6922, 0.6063], ["O", 0.0685, 0.9052, 0.6402], ["O", 0.336, 0.1343, 0.6065], ["O", 0.7815, 0.255, 0.9342], ["O", 0.2779, 0.4817, 0.786], ["O", 0.4866, 0.8039, 0.6487], ["O", 0.5949, 0.5674, 0.6269], ["P", 0.045, 0.3008, 0.62], ["P", 0.5829, 0.0358, 0.8296], ["O", 0.546, 0.4995, 0.8663], ["O", 0.9411, 0.4572, 0.9641], ["Ga", 0.4949, 0.9848, 0.9316], ["O", 0.9447, 0.5138, 0.6092], ["O", 0.9315, 0.957, 0.6064], ["O", 0.2191, 0.8548, 0.9647], ["P", 0.9816, 0.0549, 0.8421], ["O", 0.3153, 0.4858, 0.6607], ["Ga", 0.9025, 0.2726, 0.8257], ["O", 0.1929, 0.8071, 0.6086], ["P", 0.833, 0.2568, 0.7645], ["P", 0.8066, 0.3947, 0.9478], ["Ga", 0.8338, 0.4875, 0.8011], ["O", 0.889, 0.2319, 0.6125], ["O", 0.2438, 0.6418, 0.9613], ["O", 0.8808, 0.1118, 0.8429], ["O", 0.006, 0.5704, 0.7058], ["O", 0.5148, 0.5124, 0.9635], ["O", 0.5065, 0.3476, 0.9167], ["P", 0.2094, 0.9225, 0.7339], ["P", 0.6902, 0.6289, 0.6512], ["O", 0.6772, 0.3507, 0.9649], ["P", 0.4939, 0.821, 0.618], ["O", 0.0053, 0.9813, 0.9665], ["O", 0.9243, 0.3822, 0.7463], ["O", 0.9392, 0.4649, 0.8287], ["O", 0.7033, 0.1848, 0.8351], ["Ga", 0.457, 0.6661, 0.674], ["O", 0.0636, 0.0969, 0.8696], ["O", 0.0096, 0.0979, 0.9239], ["O", 0.6212, 0.6667, 0.814], ["O", 0.7371, 0.3104, 0.7809], ["O", 0.0827, 0.7848, 0.7388], ["O", 0.7749, 0.7132, 0.9124], ["O", 0.4251, 0.7335, 0.7689], ["O", 0.344, 0.9137, 0.7321], ["O", 0.3551, 0.2662, 0.7369], ["Ga", 0.7827, 0.4106, 0.6369], ["O", 0.5555, 0.0131, 0.9649], ["O", 0.8917, 0.7144, 0.6073], ["O", 0.1936, 0.6096, 0.7525], ["O", 0.1077, 0.2308, 0.6032], ["O", 0.1401, 0.6342, 0.6613], ["O", 0.6252, 0.8246, 0.6067], ["O", 0.8836, 0.8939, 0.8407], ["Ga", 0.9053, 0.6726, 0.9296], ["O", 0.2339, 0.0258, 0.7594], ["P", 0.4913, 0.1903, 0.6638], ["Ga", 0.6568, 0.6689, 0.9455], ["Ga", 0.2565, 0.9778, 0.6278], ["O", 0.4388, 0.2903, 0.6535], ["O", 0.8894, 0.2422, 0.8908], ["Ga", 0.4308, 0.781, 0.8609], ["P", 0.1851, 0.367, 0.6731], ["O", 0.4959, 0.9564, 0.6088], ["O", 0.4891, 0.0555, 0.809], ["O", 0.8091, 0.7916, 0.646], ["O", 0.4255, 0.2146, 0.8731], ["O", 0.1087, 0.4276, 0.6905], ["O", 0.8927, 0.1624, 0.9668], ["O", 0.4186, 0.239, 0.7837], ["Ga", 0.1525, 0.1407, 0.9504], ["Ga", 0.0067, 0.5809, 0.7461], ["O", 0.6385, 0.2379, 0.6543], ["P", 0.9314, 0.8447, 0.6244], ["Ga", 0.4823, 0.3606, 0.6196], ["O", 0.6249, 0.9323, 0.8184], ["O", 0.0822, 0.691, 0.9282], ["O", 0.1935, 0.9995, 0.7094]]}, "definitions": "The barrier for holes is the channel's valence edge less the insulator's, and that for electrons is the insulator's conduction edge less the channel's. By our own rule, the glass's valence edge passes over one filled level for every 20 anions, which in oxides usually puts it 0.2 to 0.7 eV under the highest, and with nitrogen can put it further. Its conduction edge passes over up to as many empty levels that are spread over fewer than ten atoms.", "run_times": ["r²SCAN and HSE06 on the channel's crystal (4 atoms): 11 s on 16 vCPUs (Intel Xeon).", "melt, quench and vibrations of the glass with PET-MAD, 6 runs (116 atoms): 2,805 to 2,894 s each on 4 vCPUs (AMD EPYC).", "r²SCAN relaxation of the glass in the DFT code, 6 runs (116 atoms): 297 to 916 s each on 16 vCPUs (AMD EPYC, Intel Xeon).", "levels of the glass in the DFT code, once with HSE06 and twice with dielectric-dependent PBE0, 6 runs (116 atoms): 390 to 702 s each on 16 vCPUs (AMD EPYC, Intel Xeon).", "melt and quench of the insulator on the channel with PET-MAD, 10 runs (299 atoms): 744 to 16,511 s each on 16 vCPUs (AMD EPYC, Intel Xeon).", "r²SCAN relaxation of the stack in the DFT code, 10 runs (389 atoms): 490 to 1,019 s each on 16 vCPUs (AMD EPYC, Intel Xeon)."]}